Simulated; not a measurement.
{"formula": "Sc2FeRu5B2", "space_group": "P4/mbm", "property": "band gap", "method": {"name": "HSE06, without phonons or spin–orbit coupling", "program": "dft", "known_error": "In our tests HSE06 closed several narrow gaps, of up to 0.3 eV, and an optical one of 0.75 eV. A zero can also be false where the real crystal has a lower symmetry."}, "notes": ["The remaining notes are on the crystal's structure and ground state.", "r²SCAN can give a metal moments that are too large, or that the real one lacks, and can choose the wrong order."], "caution": "The crystal's structure or ground state is in some doubt; see the notes after the results.", "values": {"band_gap_eV": 0.0}, "structure": {"cell": {"a": 9.271, "c": 3.001}, "sites": [["Sc", "4g", 0.1744, 0.6744, 0], ["Fe", "2a", 0, 0, 0], ["Ru", "2c", 0, 0.5, 0.5], ["Ru", "8j", 0.0708, 0.2125, 0.5], ["B", "4g", 0.3755, 0.8755, 0]], "relaxed_in": "r²SCAN", "starting_structure": "a calculated one from the Alexandria database"}, "ground_state": {"method": "r²SCAN", "program": "dft", "energy_above_hull_meV_per_atom": 0, "band_gap_eV": 0.0, "magnetic_order": "antiferromagnetic"}, "notes_on_the_results": {"notes": ["The remaining notes are on the crystal's structure and ground state.", "A non-collinear magnetic order, of which none was calculated, is likely to be lower."]}, "run_times": {"this_property": ["HSE06 single point with band energies (80 atoms, 4 k-points, bands at 3 k-points, spin-polarised): 3.9 min on 32 vCPUs (Intel Xeon).", "HSE06 single point (80 atoms, 4 k-points, spin-polarised): 71 s on 32 vCPUs (AMD EPYC).", "Together these used 2.7 vCPU-hours."]}}